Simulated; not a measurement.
{"formula": "Li13Sn5", "space_group": "P-3m1", "property": "surface energy and work function", "of": {"face": "(1 0 -1 0)", "termination": "Li4Sn2, with Li5Sn at 1.35 Å beneath it as cut"}, "method": {"name": "r²SCAN on a slab", "program": "dft", "known_error": "In our r²SCAN tests, work functions were 0.2 eV too low on average and up to 0.7 (37 faces of 16 crystals), and five elements' mean surface energies within 21% of measurement; compounds' are untested."}, "notes": ["The surface stress is rough: in our test on one face of a metal, it went from 0.8 to 1.9 N/m with the mesh and the thickness.", "The cut breaks 35.1 Li–Sn (2.86 to 3.31 Å) and 20.0 Li–Li (2.81 to 3.28 Å) bonds per nm², for the two new faces together.", "The slab is bare and stoichiometric. A learned potential (PET-OMat) chose its cut and starting positions, from which r²SCAN relaxed it. A reconstruction may have been missed, and no other thickness was tried.", "The values leave out spin–orbit coupling."], "values": {"surface_energy_J_per_m2": 0.86, "work_function_eV": 3.48, "tensile_surface_stress_averaged_over_directions_N_per_m": -0.4, "outer_atoms_move_out_from_slab_middle_A": {"Li": {"least": -0.33, "greatest": 0.23}, "Sn": {"least": -0.3, "greatest": -0.18}}}, "structure": {"cell": {"a": 4.684, "c": 17.044}, "sites": [["Li", "1a", 0, 0, 0], ["Li", "2c", 0, 0, 0.1723], ["Li", "2c", 0, 0, 0.337], ["Li", "2d", "1/3", "2/3", 0.0534], ["Li", "2d", "1/3", "2/3", 0.2171], ["Li", "2d", "1/3", "2/3", 0.3891], ["Li", "2d", "1/3", "2/3", 0.5541], ["Sn", "1b", 0, 0, 0.5], ["Sn", "2d", "1/3", "2/3", 0.7226], ["Sn", "2d", "1/3", "2/3", 0.8913]], "relaxed_in": "r²SCAN", "starting_structure": "a measured one from the Crystallography Open Database", "slab": {"atoms": 54, "thickness_A": 12.2, "surface_cell": {"a": 4.68, "b": 17.04, "gamma": 90.0}}}, "ground_state": {"method": "r²SCAN", "program": "dft", "energy_above_hull_meV_per_atom": 0, "magnetic_order": "none"}, "notes_on_the_results": {"notes": ["Another cut of this face gives 0.81 J/m², as the mean of its two sides.", "Another cut of this face gives 0.8 J/m², as the mean of its two sides."]}, "run_times": {"this_property": ["The learned potential PET-OMat, first guess at the structure, which DFT may not use (18 atoms): 10 s on 4 vCPUs (AMD EPYC).", "The learned potential PET-OMat, screening and relaxations of candidate slabs, 4 runs: from 91 s (at most 112 atoms, 1 face) to 4.8 min (at most 112 atoms, 13 faces) on 16 vCPUs (AMD EPYC), summing to 12 min.", "r²SCAN relaxation in a fixed cell, 7 runs (cell with vacuum): from 10 s (18 atoms, 64 k-points, 4 steps) to 4.3 min (108 atoms, 12 k-points, 6 steps) on 16 vCPUs, summing to 8.9 min.", "r²SCAN single point, 12 runs: from 8 s (18 atoms, 144 k-points, cell with vacuum) to 2.3 min (54 atoms, 48 k-points, cell with vacuum) on 16 vCPUs, summing to 11 min.", "Together these used 8.6 vCPU-hours.", "These runs were for 7 cuts of its faces together."]}}